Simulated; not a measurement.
{"molecule": "C2H5F", "what": "The cross section and rate for the ionisation of fluoroethane by electrons, with its polarisability, in the gas", "formula": "C2H5F", "smiles": "CCF", "about": "Each species is calculated as one molecule in vacuum, in its lowest form found. Molecules are chosen to fill series, and some have never been made.", "series": ["The ions of fluoroethanes, in the gas", "The ions of ethyl halides, in the gas"], "method": {"structure": "The lowest form found of the neutral, a singlet, from starts that the learned potential OrbMol-v2 proposed. It was relaxed in ωB97X-D3(BJ), in PySCF.", "cross_section": "The binary-encounter-Bethe (BEB) model of Kim and Rudd (Phys. Rev. A 50, 3954), a formula with no fitted constant, on the binding and kinetic energies of Hartree–Fock orbitals from PySCF 2.15.1. Those are in def2-TZVP. The level with the largest share (95%) of the orbital that ωB97X-D3(BJ)'s ion lacks is moved to ωB97M-V's vertical ionisation energy, as is any that lies above that, and the others keep Hartree–Fock's energies, which are often too deep. The rates depend strongly on those levels, so they're rougher than the peak. It's the total over all the ions that a collision gives, but leaves out excitation followed by autoionisation. Orbitals of like energies are listed together.", "on_G₀W₀'s_levels": "The same sum, on ωB97X-D3(BJ)'s orbitals in that basis, with their binding energies from PySCF's G₀W₀ (density-fitted, by analytic continuation), and with no level moved. Each estimates a band of the photoelectron spectrum, without spin–orbit coupling, though beyond about 20 eV a real band often breaks up into satellites. Levels that DFT puts deeper than 40 eV only keep DFT's energies, and are marked so. A level's make-up is Löwdin's, in the free atoms' orbitals.", "dipole_and_polarisability": "ωB97M-V without its VV10 term, in PySCF, with all electrons in x2c-TZVPPall and diffuse functions. The polarisability is the electronic part alone, from the dipole in small static fields."}, "checks_against_measurements": ["On 13 measured peak cross sections of main-group molecules (etchants, CO2 and halides of Si, Ga, Ge and Sn), BEB on Hartree–Fock's levels is off by a mean of 1.54 Å² (20.6%), and it misses the limits that were set beforehand (20% in values, 50% in their differences, and 85% of those with the right sign). Its mean signed error is -9.8%, and its largest is 3.71 Å². Its differences between related molecules are 38% off, and 10 of the 11 that are clearly not zero have the right sign. On those 13, BEB on G₀W₀'s levels is off by 22.7%, and misses the limits too. On 7 more (alcohols, oxides of nitrogen and C2H2), which are too few to judge, the two are off by 12.5% and 20.6%, or 16.1% and 19.5% with a rough value for SiMe4.", "The rates, and the cross sections away from the peak, aren't checked.", "On 240 measured photoelectron bands up to 20 eV, of 50 small closed-shell molecules with no metal (matched in order), G₀W₀ is off by a mean of 0.24 eV (1.6%) and at most 1.0 eV, which passes the limit of 3% that was set beforehand. On 58 measured first bands of closed shells, many with heavy atoms, G₀W₀ is off by a mean of 0.15 eV (1.3%) and at most 0.5 eV, which passes the limit of 3% that was set beforehand. Radicals' aren't checked.", "On 16 measured polarisabilities (of hydrides, halides, three metallocenes and OsO4), ωB97M-V is off by a mean of 0.31 Å³ (3.6%), which passes the limit of 6% that was set beforehand, as do its trends. Its mean signed error is -2.2%, and its largest is 0.93 Å³. Its differences between related molecules are 11% off, and 23 of the 23 that are clearly not zero have the right sign."], "doubts": ["Some of these results are doubtful; see the notes after them."], "vertical_ionisation_energy_eV": {"ωB97M-V": 12.26, "PBE0-D3(BJ)": 12.06, "r²SCAN-D4": 11.78, "B2GP-PLYP-D3(BJ)": 12.47, "CCSD(T)": 12.65}, "Hartree–Fock_orbitals_[binding_eV,kinetic_eV,electrons]": [[13.5, 39.6, 2, "moved to the ionisation energy"], [13.8, 50.5, 2], [15.0, 32.8, 2], [15.8, 47.9, 2], [17.7, 66.7, 2], [18.7, 61.1, 2], [19.0, 52.7, 2], [23.4, 44.0, 2], [28.1, 40.9, 2], [42.9, 100.2, 2], [306.6, 436.0, 4], [714.7, 1013.4, 2]], "BEB_cross_section_Å²": {"15 eV": 0.254, "20 eV": 1.3, "30 eV": 3.32, "50 eV": 5.34, "70 eV": 6.0, "100 eV": 6.12, "200 eV": 5.17, "500 eV": 3.19, "1000 eV": 1.97}, "its_peak": {"eV": 90, "Å²": 6.14}, "BEB_rate_coefficient_for_Maxwellian_electrons_m³_per_s": {"kT = 2 eV": {"value": 4e-17, "with_the_methods'_highest_and_lowest_ionisation_energies": [3.5e-17, 4.8e-17]}, "kT = 3 eV": {"value": 5e-16, "with_the_methods'_highest_and_lowest_ionisation_energies": [4.6e-16, 5.6e-16]}, "kT = 5 eV": {"value": 4.6e-15, "with_the_methods'_highest_and_lowest_ionisation_energies": [4.4e-15, 4.9e-15]}, "kT = 10 eV": {"value": 3.2e-14, "with_the_methods'_highest_and_lowest_ionisation_energies": [3.1e-14, 3.3e-14]}}, "on_G₀W₀'s_levels": {"G₀W₀_levels_[binding_eV,kinetic_eV,electrons,make-up]": [[12.7, 54.0, 2, "38% F 2p, 33% H 1s"], [12.8, 64.8, 2, "50% F 2p, 36% C 2p"], [14.3, 34.3, 2, "50% C 2p, 37% H 1s"], [14.6, 48.3, 2, "39% C 2p, 35% F 2p"], [16.0, 59.3, 2, "49% F 2p, 40% C 2p"], [17.3, 57.4, 2, "49% F 2p, 31% C 2p"], [17.4, 39.2, 2, "51% C 2p, 26% F 2p"], [21.4, 44.8, 2, "33% C 2s, 30% H 1s"], [25.0, 42.2, 2, "55% C 2s, 26% H 1s"], [37.2, 99.5, 2, "79% F 2s"], [280.5, 435.5, 4, "99% C 1s", "DFT's"], [673.0, 1012.8, 2, "100% F 1s", "DFT's"]], "BEB_cross_section_Å²": {"15 eV": 0.278, "20 eV": 1.5, "30 eV": 3.73, "50 eV": 5.88, "70 eV": 6.56, "100 eV": 6.66, "200 eV": 5.61, "500 eV": 3.45, "1000 eV": 2.13}, "its_peak": {"eV": 89, "Å²": 6.69}, "BEB_rate_coefficient_for_Maxwellian_electrons_m³_per_s": {"kT = 2 eV": 4.2e-17, "kT = 3 eV": 5.6e-16, "kT = 5 eV": 5.2e-15, "kT = 10 eV": 3.5e-14}, "agreement": "Its first level, at 12.74 eV, is 4% above ωB97M-V's vertical ionisation energy. Its peak is 9% above that on Hartree–Fock's levels, and its rate at kT = 3 eV is 11% above theirs."}, "in_ωB97M-V": {"dipole_moment_D": 1.96, "mean_polarisability_Å³": 4.34}, "atoms_in_ωB97X-D3(BJ)_Å": "C 0.000 0.000 0.000; C 1.507 0.116 0.005; F 1.893 1.227 0.755; H -0.452 0.891 -0.441; H -0.303 -0.871 -0.588; H -0.379 -0.119 1.017; H 1.906 0.252 -1.004; H 1.978 -0.761 0.460", "notes_on_the_results": {"doubts": ["ωB97M-V is 0.40 eV from CCSD(T) for the vertical ionisation energy, so the main value is unsure."]}, "run_times": ["ωB97X-D3(BJ) relaxations of a neutral species, with its vibrations, and its single points in four functionals and with spin–orbit coupling, and its ions at that structure, its Hartree–Fock orbitals and its dipole in small fields, in PySCF (8 atoms): 139 s on 4 vCPUs (AMD EPYC).", "ωB97X-D3(BJ) single points of a neutral and its cation, with the neutral's Hartree–Fock orbitals and G0W0 levels, in PySCF (8 atoms): 15 s on 4 vCPUs (AMD EPYC)."]}